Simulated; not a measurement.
{"formula": "SrAuIn2Ge", "space_group": "I4mm", "property": "electron–phonon coupling and superconductivity", "method": {"name": "Harmonic phonons and their coupling to the electrons by linear response in PBEsol, with spin–orbit coupling, and then the isotropic Eliashberg equations, with an assumed μ* of 0.13, the conventional value (arXiv:cond-mat/9604124), which we take at the phonons' root mean square energy", "program": "dft", "known_error": "In our tests on 11 heavy superconductors it gave 0.4 to 3.4 times the measured transition temperatures, and typically 0.8 times."}, "notes": ["The mesh of phonons stands for a supercell 11 Å wide. The electrons' smearing of 0.4 eV, with which the phonons were calculated, can hide a weak charge-density wave. For the sums over the Fermi surface, the phonons and their coupling were interpolated onto a much denser mesh.", "A transition temperature of zero means that none was found down to 0.1 K.", "It's in PBEsol since we don't run r²SCAN's linear response with spin–orbit coupling."], "caution": "Some of these results are doubtful; see the notes after them.", "values": {"electron_phonon_coupling_lambda": 0.33, "lambda_by_the_element_that_moves": {"Sr": 0.05, "Au": 0.09, "In": 0.12, "Ge": 0.06}, "three_lowest_branches_share_of_lambda_percent": 35, "most_strongly_coupled_share_of_the_zone_that_gives_half_of_lambda_percent": 33, "superconducting_temperature_K": 0.0, "superconducting_temperature_at_other_mu_star_K": {"0.10": 0, "0.16": 0}, "superconducting_temperature_anisotropic_K": 0.0, "sommerfeld_coefficient_with_phonon_enhancement_mJ_per_K2_per_mol_of_formula_units": 3.7, "states_of_both_spins_at_fermi_level_per_eV_per_atom": 0.24, "plasma_energy_eV": 4.4, "root_mean_square_fermi_speed_1e6_m_per_s": 0.86, "coupling_weighted_logarithmic_mean_phonon_energy_meV": 9.1, "coupling_weighted_root_mean_square_phonon_energy_meV": 12, "lambda_times_mean_square_phonon_energy_meV2": 45, "phonon_energy_below_which_half_of_lambda_lies_meV": 9.5, "highest_phonon_energy_meV": 26}, "structure": {"cell": {"a": 4.555, "c": 11.886}, "sites": [["Sr", "2a", 0, 0, 0], ["Au", "2a", 0, 0, 0.3876], ["In", "4b", 0, 0.5, 0.2503], ["Ge", "2a", 0, 0, 0.5999]], "relaxed_in": "r²SCAN", "starting_structure": "a guess, made by putting other elements into another crystal's structure, and relaxing or resizing it with learned potentials"}, "ground_state": {"method": "r²SCAN", "program": "dft", "energy_above_hull_meV_per_atom": 0, "magnetic_order": "none"}, "notes_on_the_results": {"notes": ["The values aren't for the structure given, but for the one to which it relaxes again in PBEsol without spin–orbit coupling, where its volume is 2.3% smaller.", "With an eighth of the points on the mesh for the Fermi surface, λ comes out within 1%. The full mesh's density of states is within 3% of the converged one. The phonons' own mesh wasn't refined. The phonons were calculated directly at none of the wavevectors that would double the primitive cell, so an instability there could be missed."]}, "run_times": {"this_property": ["PBEsol single point, 2 runs (5 atoms): 7 s (75 k-points) and 14 s (864 k-points) on 4 vCPUs (Intel Xeon).", "PBEsol relaxation, 2 runs (5 atoms, 4 steps): 15 s (288 k-points) and 22 s (864 k-points) on 4 vCPUs (Intel Xeon).", "PBEsol+SOC DFPT electron–phonon coupling with its ground state, Boltzmann resistivity and Eliashberg equations (5 atoms, 243 k-points, 9-point q-mesh, 4,608-point fine k- and q-mesh): 46 min on 60 vCPUs (Intel Xeon).", "Together these used 46 vCPU-hours."]}}